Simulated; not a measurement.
{"formula": "Sr3Pt2Ge4", "space_group": "C2/m", "property": "relaxed structure and formation energy", "method": {"name": "r²SCAN", "program": "our DFT code", "known_error": "On alloys and other crystals with few anions or none in our tests, it missed measured formation enthalpies by 0.05 eV per atom and volumes by 1.5% on average. Its competing phases and elements may have used any of our builds. Put on one zero, their energies agreed within 0.13 meV per atom in nine of ten, but about one magnetic run in fifty ended in another state."}, "notes": ["A learned potential took the relaxation's first steps, and DFT finished it. No distortion of lower symmetry was looked for, except any that an order of spins or orbitals brings, so the crystal may be unstable against one.", "The values with spin–orbit coupling rest on a further run, with no atom moved. All the others leave it out. In our tests on six compounds, our DFT code and VASP differed by 0.01 eV per atom on average in the coupling's effect on the formation energy.", "The hull is built from a list of measured and predicted phases of these elements, in the same method. Most of those were relaxed by a learned potential and then loosely by DFT, which in a few left the potential's cell as it was.", "In our tests the cohesive energies of 22 transition metals missed by 0.4 eV per atom on average, and a compound carries its elements' errors in proportion.", "The states at the Fermi level are averaged over about 0.1 eV.", "A label such as Sr1 counts that element's sites, in the structure's order.", "The formation energy is relative to fcc Sr (ferromagnetic in r²SCAN, unlike the real metal; the moments lower that metal by about 8 meV per Sr atom), fcc Pt and diamond Ge.", "Our list of phases has no other structure of this formula, so none was compared."], "structure": {"cell": {"a": 12.066, "b": 4.153, "c": 8.895, "beta": 97.08}, "sites": [["Sr", "2a", 0, 0, 0], ["Sr", "4i", 0.3312, 0, 0.3367], ["Pt", "4i", 0.3907, 0, 0.7221], ["Ge", "4i", 0.0524, 0, 0.386], ["Ge", "4i", 0.2804, 0, 0.9356]], "relaxed_in": "r²SCAN", "before_relaxation": {"source": "a calculated one from the Alexandria database", "space_group": "C2/m", "cell": {"a": 12.107, "b": 4.201, "c": 8.962, "beta": 97.81}, "sites": [["Sr", "2a", 0, 0, 0], ["Sr", "4i", 0.3304, 0, 0.3362], ["Pt", "4i", 0.391, 0, 0.7219], ["Ge", "4i", 0.0522, 0, 0.3863], ["Ge", "4i", 0.281, 0, 0.9368]]}}, "values": {"formation_energy_eV_per_atom": -0.866, "energy_above_hull_meV_per_atom": 17, "cohesive_energy_eV_per_atom": 4.45, "band_gap_eV": 0.0, "states_at_fermi_level_per_eV_per_atom": 0.31, "unenhanced_sommerfeld_coefficient_mJ_per_K2_per_mol_of_atoms": 0.72, "density_g_per_cm3": 7.08, "volume_Å3_per_atom": 24.57, "magnetic_order": "none", "formation_energy_with_spin_orbit_eV_per_atom": -0.853, "band_gap_with_spin_orbit_eV": 0.0, "states_at_fermi_level_with_spin_orbit_per_eV_per_atom": 0.31, "dimensions_of_bonding": 3, "is_polar": false, "nearest_neighbours_Å": {"Pt–Ge": 2.42, "Sr–Ge": 3.34}, "neighbours": {"Sr1": "8 Ge (4 at 3.36, 2 at 3.41 and 2 at 3.50 Å) and 4 Pt at 3.37 Å", "Sr2": "8 Ge at 3.34 to 3.55 Å and 4 Pt (2 at 3.38, 1 at 3.41 and 1 at 3.46 Å)", "Pt": "3 Ge (2 at 2.42 and 1 at 2.45 Å) and 6 Sr at 3.37 to 3.46 Å", "Ge1": "2 Pt at 2.42 Å, 1 Ge at 2.52 Å and 6 Sr at 3.37 to 3.45 Å", "Ge2": "1 Pt at 2.45 Å, 2 Ge at 2.52 Å and 6 Sr at 3.34 to 3.55 Å"}, "lowest_mixture_of_other_formulas": [{"formula": "Sr2PtGe3", "space_group": "Fmmm", "share_of_atoms": 0.667, "formation_energy_eV_per_atom": -0.827, "structure_is_from": "Alexandria"}, {"formula": "SrPtGe", "space_group": "P2_13", "share_of_atoms": 0.333, "formation_energy_eV_per_atom": -0.996, "structure_is_from": "the Materials Project"}], "energy_above_that_mixture_meV_per_atom": 17}, "notes_on_the_results": {"notes": ["The relaxed crystal is itself among the listed phases, one from Alexandria.", "No moments survive from a start with parallel spins."]}, "run_times": {"relaxation_and_ground_state": ["The learned potential PET-MAD, first guess at the structure, which DFT may not use (9 atoms): 9 s on 4 vCPUs (Intel Xeon).", "Our DFT code, r²SCAN single point, 2 runs (9 atoms): 13 s (162 k-points, light settings) and 14 s (48 k-points, spin-polarised) on 4 vCPUs (AMD EPYC).", "Our DFT code, r²SCAN single point, 2 runs (9 atoms): 8 s (162 k-points, spin-polarised, light settings) and 10 s (432 k-points) on 16 vCPUs (AMD EPYC).", "Our DFT code, r²SCAN relaxation, 2 runs (9 atoms): 12 s (200 k-points, 5 steps) and 19 s (432 k-points, 4 steps) on 16 vCPUs (AMD EPYC).", "Our DFT code, r²SCAN single point with band energies (9 atoms, 225 k-points, bands at 282 k-points): 20 s on 16 vCPUs (AMD EPYC).", "Our DFT code, r²SCAN single point with density of states (9 atoms, 96 k-points, 768-point k-mesh for the density of states): 12 s on 16 vCPUs (AMD EPYC).", "Our DFT code, r²SCAN+SOC single point with density of states (9 atoms, 96 k-points, 768-point k-mesh for the density of states): 35 s on 16 vCPUs (AMD EPYC).", "Together these used 33 vCPU-minutes."]}}